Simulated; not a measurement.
{"material": "amorphous Ge₄₁Si₂₅Se₂₉S₅", "family": "infrared chalcogenide glasses", "design": {"base": "Ge", "second": "Se", "second_percent": 29, "third": "Si", "third_percent": 25, "fourth": "S", "fourth_percent": 5}, "nominal_atomic_percent": {"Ge": 41.0, "S": 5.0, "Se": 29.0, "Si": 25.0}, "method": "One cell of this glass, which learned potentials quenched from the melt and DFT then relaxed. One cell's values scatter about the glass's. The melts were cooled under a load, which was chosen to bring six trial glasses near their measured densities. So fast a quench leaves more disorder than a real glass has, and the composition may really crystallise or unmix. VASP then calculated the cells in r²SCAN+rVV10 at one k-point, without spin. A cell counts as relaxed if no force is over 0.15 eV/Å. A learned potential proposes how the ions follow a strain or a field, and directions in which it slides are pinned. That can leave one cell's modulus a fifth too high. The moduli are Voigt's averages, an upper bound. Neighbours are counted within 0.4 Å of the sum of their covalent radii but not across four-membered rings, and their means are over the atoms. The mean bond length averages each kind of bond's median. The formation energy is from the elements' crystals and molecules, whose runs had their own cutoff and k-meshes, with no correction. The electrons' responses are plain r²SCAN's. The spectrum is of independent electrons on a finer mesh, with the empty bands raised by HSE06's shift. Tauc's line is fitted where α is 100,000 to 400,000 per cm. The index is at 1550 nm, from that spectrum alone. The index leaves out the defects' absorption, below the Tauc gap or under 0.25 eV in r²SCAN. A nearly gapless cell's index can be a fifth from the others'.", "check_against_measurements": {"summary": "Against measurements on chalcogenide films and glasses, this method's mean error, and its root-mean-square error in a change, were: density 3% low and 4% (32 cases, and 1 with no value); Young's modulus 14% low and 20% (32 cases); index 7% high and 11% (18 cases); dielectric constant κ 4% high and 24% (8 cases, and 2 with no value); Tauc gap 22% low and 29% (27 cases). Over amorphous materials of all sorts, they were 1% high and 2% for 50 bond lengths, and 1% high and 13% for 53 coordination numbers. Between like materials the Tauc gap did no better than predicting no change. There were too few cases to judge dielectric constant κ. No formation energy or thermal conductivity was compared.", "properties": {"density": {"bar": "met", "least_change_taken_as_resolved": "10%"}, "Young's modulus": {"bar": "missed, with an error in a change of 20%, against a bar of 13% and 44% for predicting no change", "least_change_taken_as_resolved": "22%"}, "refractive index": {"bar": "missed, with an error in a change of 11%, against a bar of 3.5% and 22% for predicting no change", "least_change_taken_as_resolved": "13%"}, "mean bond length": {"bar": "missed, with an error in a change of 2.7% among films, against a bar of 2% and 22% for predicting no change", "least_change_taken_as_resolved": "4%"}, "mean coordination number": {"bar": "missed, with an error in a change of 13% (15% among films), against a bar of 10% and 69% for predicting no change", "least_change_taken_as_resolved": "17%"}}, "failed": {"Tauc gap, between like materials": "an error in a change of 29%, against a bar of 9% and 24% for predicting no change"}}, "atoms_in_the_cell": {"Ge": 41, "S": 5, "Se": 29, "Si": 25}, "density_g_per_cm3": 4.162, "youngs_modulus_gpa": 48.039, "mean_coordination": 3.32, "mean_bond_length_angstrom": 2.411, "formation_energy_ev_per_atom": -0.058, "static_dielectric_constant": 15.669, "refractive_index": 3.54, "tauc_gap_ev": 0.939, "bulk_modulus_gpa": 32.875, "shear_modulus_gpa": 19.117, "electronic_dielectric_constant": 11.054, "hse06_gap_between_levels_at_gamma_ev": 0.889, "failures": [], "structure_from_the_learned_potential": {"cubic_cell_side_angstrom": 13.48, "positions_angstrom": {"Ge": [[3.054, 8.773, 10.654], [10.38, 11.302, 3.936], [10.06, 5.774, 0.265], [8.676, 12.917, 4.533], [10.712, 1.611, 2.515], [11.898, 8.583, 5.732], [12.726, 0.816, 3.605], [8.092, 13.181, 8.655], [5.093, 7.926, 11.808], [3.44, 9.238, 4.594], [9.46, 1.805, 4.677], [11.06, 3.057, 6.287], [8.785, 1.257, 12.644], [6.78, 13.382, 12.165], [2.433, 12.239, 2.517], [2.088, 2.714, 11.542], [7.315, 12.055, 6.432], [7.632, 7.642, 7.404], [0.039, 10.35, 5.138], [0.957, 8.645, 1.165], [3.299, 10.525, 6.671], [4.362, 13.14, 3.856], [6.071, 5.184, 2.194], [1.516, 10.025, 3.226], [13.478, 5.237, 7.613], [5.973, 2.824, 3.183], [7.877, 12.819, 2.248], [8.727, 5.274, 6.945], [1.064, 0.779, 2.042], [13.347, 2.608, 5.175], [5.237, 5.479, 11.473], [5.207, 10.18, 1.253], [0.976, 7.737, 12.019], [0.111, 13.343, 7.978], [7.874, 11.168, 12.105], [4.87, 0.379, 0.173], [3.61, 11.804, 0.418], [5.593, 4.07, 13.439], [5.172, 7.367, 7.512], [3.713, 2.534, 13.461], [2.426, 2.868, 2.247]], "S": [[11.579, 12.968, 6.786], [4.221, 0.287, 7.51], [4.0, 3.967, 6.917], [11.087, 11.968, 0.351], [8.502, 7.858, 13.334]], "Se": [[1.348, 1.439, 6.559], [8.569, 7.959, 3.487], [4.614, 7.937, 0.687], [12.049, 8.517, 1.59], [0.548, 10.292, 12.632], [0.371, 0.739, 13.185], [9.271, 1.806, 8.772], [3.771, 2.136, 4.209], [5.447, 10.208, 3.671], [0.952, 4.398, 13.005], [6.151, 0.751, 9.993], [0.125, 6.095, 3.553], [11.638, 3.527, 1.336], [12.183, 7.096, 11.211], [5.762, 10.751, 9.286], [2.566, 12.71, 10.437], [4.578, 6.977, 5.09], [7.313, 2.798, 5.175], [10.323, 5.249, 8.795], [8.49, 8.056, 9.84], [11.999, 2.867, 10.895], [0.251, 9.844, 8.904], [10.42, 5.192, 4.997], [1.778, 6.932, 7.039], [3.096, 5.191, 10.304], [8.979, 4.791, 11.781], [11.335, 12.749, 10.528], [6.497, 4.662, 9.565], [8.46, 4.342, 1.836]], "Si": [[12.448, 6.25, 5.583], [10.777, 10.393, 1.765], [2.677, 10.853, 11.898], [4.095, 9.273, 8.511], [8.813, 9.179, 1.556], [4.55, 12.698, 9.324], [7.306, 8.879, 11.726], [7.907, 3.436, 13.229], [12.849, 2.799, 13.027], [9.349, 11.683, 10.198], [1.033, 11.154, 7.15], [7.449, 10.885, 0.981], [2.85, 5.402, 5.768], [4.567, 5.255, 8.504], [9.689, 9.842, 8.771], [8.372, 9.875, 6.796], [9.756, 9.313, 4.991], [12.242, 12.322, 4.869], [10.314, 1.318, 10.762], [12.071, 6.729, 8.948], [5.935, 0.594, 2.27], [4.871, 12.272, 6.087], [1.397, 4.271, 4.121], [11.778, 8.892, 8.095], [9.748, 0.083, 0.99]]}}, "structure_relaxed_by_dft": {"cubic_cell_side_angstrom": 13.474, "positions_angstrom": {"Ge": [[3.052, 8.695, 10.703], [10.376, 11.326, 3.923], [10.157, 5.704, 0.217], [8.676, 12.946, 4.538], [10.664, 1.612, 2.523], [11.92, 8.637, 5.738], [12.706, 0.855, 3.604], [8.054, 13.157, 8.645], [5.159, 7.905, 11.82], [3.458, 9.221, 4.587], [9.462, 1.826, 4.731], [11.094, 3.123, 6.348], [8.764, 1.228, 12.639], [6.727, 13.365, 12.167], [2.419, 12.262, 2.549], [2.174, 2.865, 11.336], [7.302, 12.068, 6.425], [7.601, 7.625, 7.399], [0.077, 10.396, 5.166], [1.037, 8.607, 1.197], [3.295, 10.497, 6.689], [4.345, 13.148, 3.854], [6.123, 5.191, 2.241], [1.494, 10.05, 3.224], [0.018, 5.266, 7.678], [5.948, 2.811, 3.199], [7.845, 12.826, 2.268], [8.758, 5.307, 6.861], [1.048, 0.788, 2.042], [13.334, 2.669, 5.16], [5.334, 5.465, 11.508], [5.213, 10.158, 1.258], [0.894, 7.661, 12.047], [0.086, 13.401, 7.996], [7.83, 11.159, 12.082], [4.801, 0.401, 0.158], [3.594, 11.772, 0.434], [5.595, 4.041, 0.025], [5.147, 7.341, 7.568], [3.651, 2.569, 13.391], [2.397, 2.882, 2.213]], "S": [[11.549, 12.926, 6.795], [4.164, 0.278, 7.513], [3.927, 3.948, 6.941], [11.034, 11.928, 0.297], [8.594, 7.857, 13.311]], "Se": [[1.369, 1.452, 6.515], [8.596, 7.91, 3.474], [4.798, 7.846, 0.746], [12.056, 8.536, 1.471], [0.564, 10.274, 12.667], [0.395, 0.672, 13.173], [9.219, 1.788, 8.726], [3.748, 2.129, 4.188], [5.479, 10.21, 3.672], [0.881, 4.424, 12.848], [6.121, 0.726, 9.978], [0.21, 6.192, 3.557], [11.675, 3.487, 1.293], [12.021, 7.296, 11.208], [5.728, 10.755, 9.322], [2.512, 12.674, 10.425], [4.607, 6.962, 5.1], [7.241, 2.737, 5.231], [10.309, 5.243, 8.754], [8.524, 7.941, 9.818], [11.972, 2.799, 10.851], [0.222, 9.9, 8.952], [10.494, 5.227, 4.949], [1.796, 6.963, 7.058], [3.119, 5.264, 10.364], [8.95, 4.746, 11.754], [11.28, 12.706, 10.485], [6.495, 4.584, 9.555], [8.505, 4.316, 1.866]], "Si": [[12.502, 6.293, 5.607], [10.782, 10.395, 1.766], [2.689, 10.825, 11.883], [4.082, 9.249, 8.556], [8.83, 9.169, 1.558], [4.494, 12.678, 9.318], [7.375, 8.834, 11.716], [7.912, 3.412, 13.259], [12.873, 2.721, 12.96], [9.302, 11.646, 10.176], [1.042, 11.222, 7.201], [7.453, 10.878, 0.998], [2.855, 5.42, 5.772], [4.56, 5.208, 8.519], [9.658, 9.807, 8.745], [8.336, 9.854, 6.771], [9.757, 9.316, 4.977], [12.253, 12.343, 4.877], [10.262, 1.28, 10.728], [12.036, 6.764, 8.957], [5.903, 0.607, 2.245], [4.85, 12.278, 6.088], [1.407, 4.308, 4.108], [11.781, 8.914, 8.106], [9.742, 0.052, 1.003]]}}, "run_times": ["melt and quench on a learned NEP in LAMMPS, and an anneal on PET-MAD-S 1.6, 6 runs (100 atoms): 928 to 1,467 s each on 4 vCPUs (AMD EPYC, Intel Xeon).", "r²SCAN+rVV10 relaxation in VASP, 6 runs (100 atoms): 349 to 1,854 s each on 16 vCPUs (AMD EPYC).", "r²SCAN response to a field in VASP, 3 runs (100 atoms): 1,053 to 2,413 s each on 16 vCPUs (AMD EPYC, Intel Xeon).", "r²SCAN+rVV10 force constants in VASP, 3 runs (100 atoms): 621 to 659 s each on 16 vCPUs (AMD EPYC).", "r²SCAN+rVV10 elastic constants in VASP, 6 runs (100 atoms): 591 to 1,026 s each on 16 vCPUs (AMD EPYC, Intel Xeon).", "HSE06 levels in VASP, 4 runs (100 atoms): 116 to 232 s each on 16 vCPUs (AMD EPYC).", "r²SCAN optical spectrum in VASP, 4 runs (100 atoms): 355 to 724 s each on 16 vCPUs (AMD EPYC).", "r²SCAN response to a field in VASP, with no result: 179 s on 16 vCPUs (Intel Xeon)."]}